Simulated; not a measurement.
{"formula": "C36H42Cr", "space_group": "C2", "property": "refractive index and optical absorption", "method": {"name": "r²SCAN+rVV10 by independent particles, moved to HSE06's gap, without excitons, local fields, phonons or spin–orbit coupling", "program": "dft", "known_error": "We have no test on magnets, and in our tests on 54 other crystals with direct gaps over 1.2 eV, it missed the refractive index measured below the gap by 3% on average."}, "notes": ["In a magnet one shift for all transitions is crude, and those within an ion's own shell, which colour many such crystals, are missing.", "HSE06 can open a false gap in a magnetic chalcogenide, pnictide or intermetallic compound of V, Cr, Fe, Co or Ni that is really a metal, or make a real gap far too wide: in one of our tests three times the measured one.", "The onsets share the error of HSE06's gap. In our tests on 44 magnetic insulators of 3d metals, HSE06 missed the measured gap, mostly an edge of absorption, by 0.7 eV on average, and was usually too wide.", "The remaining notes are on the crystal's structure and ground state.", "Without a U, the gap in r²SCAN+rVV10 of a compound with moments on an open d shell can be several times too narrow.", "r²SCAN+rVV10 can choose the wrong magnetic order, or give one to a crystal that really has none."], "caution": "The crystal's structure or ground state is in some doubt; see the notes after the results.", "values": {"refractive_index_at_long_wavelengths": 1.82, "electronic_permittivity": 3.3, "refractive_index_at_589_nm": 1.89, "refractive_index_at_589_nm_by_polarisation": {"along b": 1.78, "at 11° from a": 1.87, "at 40° from c": 2.0}, "birefringence_at_long_wavelengths": 0.166, "birefringence_at_589_nm": 0.226, "abbe_number": 12, "onset_of_direct_absorption_at_1_per_μm_eV": 2.99, "onset_above_band_gap_eV": 0.03, "onset_of_direct_absorption_at_10_per_μm_eV": 2.99, "direct_absorption_at_589_nm_per_μm": 0, "efficiency_of_an_ideal_solar_cell_0.5_μm_thick_by_direct_absorption_percent": 4.0}, "structure": {"cell": {"a": 18.01, "b": 8.257, "c": 10.209, "beta": 118.91}, "sites": [["Cr", "2a", 0, -0.0032, 0], ["C", "4c", 0.0105, 0.1468, 0.6964], ["C", "4c", 0.0116, 0.3888, 0.8439], ["C", "4c", 0.0293, 0.3281, 0.7188], ["C", "4c", 0.0494, 0.0545, 0.8442], ["C", "4c", 0.0883, 0.7998, 0.0733], ["C", "4c", 0.0979, 0.1455, 0.9771], ["C", "4c", 0.1015, 0.3259, 0.9551], ["C", "4c", 0.1008, 0.803, 0.3749], ["C", "4c", 0.1194, 0.7866, 0.5227], ["C", "4c", 0.1253, 0.3574, 0.8278], ["C", "4c", 0.1251, 0.9292, 0.1757], ["C", "4c", 0.1316, 0.0877, 0.1257], ["C", "4c", 0.1479, 0.907, 0.3348], ["C", "4c", 0.1516, 0.5325, 0.8268], ["C", "4c", 0.1897, 0.2494, 0.8157], ["C", "4c", 0.1874, 0.8703, 0.6356], ["C", "4c", 0.2162, 0.99, 0.4491], ["C", "4c", 0.236, 0.9711, 0.5979], ["H", "4c", 0.0005, 0.393, 0.6119], ["H", "4c", 0.0076, 0.5201, 0.8477], ["H", "4c", 0.0361, 0.0969, 0.6269], ["H", "4c", 0.0414, 0.3342, 0.1492], ["H", "4c", 0.0582, 0.1285, 0.3673], ["H", "4c", 0.0466, 0.7393, 0.2884], ["H", "4c", 0.0684, 0.9325, 0.835], ["H", "4c", 0.0781, 0.6868, 0.1162], ["H", "4c", 0.0802, 0.709, 0.5498], ["H", "4c", 0.1033, 0.7831, 0.9838], ["H", "4c", 0.1031, 0.6202, 0.8138], ["H", "4c", 0.138, 0.3898, 0.0612], ["H", "4c", 0.157, 0.1805, 0.2117], ["H", "4c", 0.1651, 0.5499, 0.7344], ["H", "4c", 0.1788, 0.1211, 0.8241], ["H", "4c", 0.1881, 0.2693, 0.7083], ["H", "4c", 0.2098, 0.5608, 0.9298], ["H", "4c", 0.2021, 0.8564, 0.7513], ["H", "4c", 0.2109, 0.5378, 0.3159], ["H", "4c", 0.2538, 0.2794, 0.9032], ["H", "4c", 0.2546, 0.0704, 0.4222]], "relaxed_in": "r²SCAN+rVV10", "starting_structure": "a measured one from the Crystallography Open Database"}, "ground_state": {"method": "r²SCAN+rVV10", "program": "dft", "energy_above_hull_meV_per_atom": 158, "magnetic_order": "ferromagnetic", "kind_of_order_is_decided_in_this_method": false}, "notes_on_the_results": {"notes": ["Every transition is moved up by 0.67 eV, which makes the least direct gap 2.99 eV, as in HSE06. The band gap in HSE06 is 2.96 eV, and without phonons nothing is absorbed between the two.", "The transition across r²SCAN+rVV10's least direct gap, at Γ, is weak: its Kane energy 2|p|²/m is 0.54 eV, as a mean over polarisations. The first transition at that point whose mean Kane energy is 1 eV or more lies 1.92 eV higher. But absorption is strong just above that gap, so the transition across the least direct gap doesn't describe the edge.", "Some polarisation reaches 1 per μm at 2.99 eV, and at 3.34 eV all of them do, a spread of 0.36 eV. The first polarisation lies at 55° from a and the last at 26° from c, 90° apart. In between, the strongest absorption falls back to 0.51 per μm, at 3.12 eV.", "Up to 10 eV, the mean ε₂, smoothed by 0.1 eV, has peaks of 1.1 at 4.2 eV, 2.3 at 4.9 eV and 3.3 at 6.0 eV.", "Sunlight (AM1.5G) offers 2.1 mA/cm² above the band gap of 2.96 eV, of which a film 500 nm thick on a mirror, with no reflection at its front, absorbs 1.6. With only the radiative loss of a perfect absorber with that gap, a film's efficiency would be 4.0%.", "The remaining notes are on the crystal's structure and ground state.", "The magnetic order is undecided, since the lowest states are too close to rank with confidence. The spins lie 8.3 Å or more apart and hardly couple, so they would be paramagnetic at all but the lowest temperatures."]}, "run_times": {"this_property": ["HSE06 single point with band energies (79 atoms, 16 k-points, bands at 3 k-points, spin-polarised): 1.9 min on 32 vCPUs (Intel Xeon).", "r²SCAN+rVV10 single point with independent-particle optics (79 atoms, 72 k-points, 36-point k-mesh for the optics, 279 bands, k·p interpolation between the k-points, spin-polarised): 2.6 min on 16 vCPUs (AMD EPYC).", "r²SCAN+rVV10 single point with independent-particle optics (79 atoms, 72 k-points, 1 k-point for the optics, 104 empty bands, spin-polarised): 3.6 min on 16 vCPUs (Intel Xeon).", "Together these used 2.7 vCPU-hours."]}}